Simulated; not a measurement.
{"material": "amorphous Zn₄₆In₃₉Hf₁₅ oxide", "family": "amorphous oxide semiconductors", "design": {"base": "Zn", "second": "Hf", "second_percent": 15, "third": "In", "third_percent": 39, "fourth": null, "fourth_percent": 0}, "nominal_atomic_percent": {"Hf": 6.4, "In": 16.63, "O": 57.36, "Zn": 19.62}, "method": "One cell of this glass, which learned potentials quenched from the melt and DFT then relaxed. One cell's values scatter about the glass's. Springs kept the hot anions from pairing. So fast a quench leaves more disorder than a real glass has, and the composition may really crystallise or unmix. VASP then calculated the cells in r²SCAN+rVV10 at one k-point, without spin. A cell counts as relaxed if no force is over 0.15 eV/Å. A learned potential proposes how the ions follow a strain or a field, and directions in which it slides are pinned. That can leave one cell's modulus a fifth too high. The moduli are Voigt's averages, an upper bound. Neighbours are counted within 1.32 times the cation's usual distance to its three nearest anions, and their means are over the cations. The mean bond length averages each kind of bond's median. The formation energy is from the elements' crystals and molecules, whose runs had their own cutoff and k-meshes, with no correction. The electrons' responses are plain r²SCAN's. ε∞ is from our DFT code, by perturbation theory on a 3×3×3 mesh, with the cells as VASP had relaxed them. The ions' part of κ is VASP's, with Born charges from a finite field at one k-point. The spectrum is VASP's, of independent electrons on a 3×3×3 mesh, with the empty bands raised by HSE06's shift. Tauc's line is fitted where α is 30,000 to 200,000 per cm, and no gap is given where it ends well below the cells' lowest transitions. The index is at 633 nm, from our DFT code's ε∞, with that spectrum's dispersion.", "check_against_measurements": {"summary": "Against measurements on dense films and bulk glasses of oxides and oxynitrides, this method's mean error, and its root-mean-square error in a change, were: density 1% low and 5% (45 cases); Young's modulus 18% low and 21% (29 cases); index 1% high and 3% (34 cases); dielectric constant κ 3% low and 37% (76 cases); Tauc gap 13% low and 23% (31 cases, and 1 with no value). Over amorphous materials of all sorts, they were 1% high and 2% for 50 bond lengths, and 1% high and 13% for 53 coordination numbers. No formation energy or thermal conductivity was compared. Those cases had ε∞ from VASP's finite field at one k-point, so the index and κ with our DFT code's ε∞ haven't been compared with measurements.", "properties": {"density": {"bar": "met", "least_change_taken_as_resolved": "12%"}, "Young's modulus": {"bar": "missed, with an error in a change of 21% (23% among films), against a bar of 11% and 64% for predicting no change", "least_change_taken_as_resolved": "26%"}, "refractive index": {"bar": "missed, with an error in a change of 4.1% among films, against a bar of 3.5% and 19% for predicting no change", "least_change_taken_as_resolved": "7%"}, "dielectric constant κ": {"bar": "missed, with an error in a change of 37% (45% among films), against a bar of 15% and 90% for predicting no change", "least_change_taken_as_resolved": "57%"}, "mean bond length": {"bar": "missed, with an error in a change of 2.7% among films, against a bar of 2% and 22% for predicting no change", "least_change_taken_as_resolved": "4%"}, "mean coordination number": {"bar": "missed, with an error in a change of 13% (15% among films), against a bar of 10% and 69% for predicting no change", "least_change_taken_as_resolved": "17%"}}}, "atoms_in_the_cell": {"Hf": 6, "In": 16, "O": 55, "Zn": 19}, "density_g_per_cm3": 6.98, "youngs_modulus_gpa": 107.621, "mean_coordination": 5.146, "mean_bond_length_angstrom": 2.077, "formation_energy_ev_per_atom": -2.048, "static_dielectric_constant": 16.705, "refractive_index": 2.146, "bulk_modulus_gpa": 121.749, "shear_modulus_gpa": 39.781, "electronic_dielectric_constant": 4.392, "hse06_gap_between_levels_at_gamma_ev": 2.632, "failures": [], "structure_from_the_learned_potential": {"cubic_cell_side_angstrom": 10.649, "positions_angstrom": {"Hf": [[7.807, 2.242, 8.944], [5.793, 2.51, 5.696], [7.389, 7.824, 4.087], [3.586, 4.914, 5.675], [2.4, 5.628, 8.692], [9.89, 7.233, 8.674]], "In": [[7.323, 6.644, 0.95], [9.475, 5.189, 3.285], [10.586, 8.431, 3.53], [8.466, 10.107, 6.59], [2.233, 9.22, 8.457], [8.4, 4.694, 6.368], [3.851, 7.704, 2.824], [0.873, 6.682, 5.864], [5.545, 4.539, 8.767], [0.076, 2.053, 7.613], [7.192, 2.984, 1.473], [7.987, 10.537, 2.036], [5.969, 7.234, 7.367], [2.341, 1.979, 10.161], [10.198, 4.393, 10.372], [4.763, 0.066, 2.337]], "O": [[7.83, 4.858, 2.049], [3.602, 1.623, 1.259], [6.47, 0.423, 6.331], [4.361, 9.01, 1.203], [1.39, 0.448, 8.655], [7.955, 5.939, 4.668], [1.179, 7.584, 7.723], [6.677, 9.677, 3.351], [6.675, 0.551, 9.214], [2.969, 6.173, 1.631], [3.943, 1.212, 8.991], [0.093, 8.73, 9.985], [1.534, 1.75, 6.166], [5.647, 6.204, 10.431], [9.221, 0.715, 8.535], [1.022, 1.278, 3.408], [7.554, 3.167, 5.1], [6.367, 1.006, 1.308], [4.982, 1.522, 4.043], [9.144, 3.387, 7.843], [8.675, 1.849, 2.626], [9.811, 6.169, 6.983], [0.519, 6.373, 3.843], [7.716, 8.824, 0.568], [8.93, 8.828, 4.925], [8.927, 7.306, 2.475], [1.065, 3.344, 9.171], [2.707, 4.016, 3.936], [0.82, 6.042, 9.9], [5.621, 8.729, 8.718], [3.944, 3.029, 6.473], [7.093, 5.62, 7.789], [2.995, 7.58, 9.582], [5.29, 3.949, 2.134], [8.936, 6.241, 10.185], [9.945, 9.882, 2.111], [3.961, 9.519, 3.941], [5.952, 6.937, 2.773], [3.16, 6.849, 4.91], [3.586, 4.384, 9.756], [1.852, 5.029, 6.842], [8.491, 8.597, 8.055], [6.308, 3.181, 10.186], [5.406, 4.521, 5.051], [0.727, 1.1, 0.594], [3.553, 9.959, 6.956], [10.167, 3.797, 4.732], [1.656, 8.609, 2.126], [8.864, 2.82, 10.625], [9.698, 0.905, 5.825], [1.101, 8.991, 5.209], [0.198, 4.209, 1.797], [4.257, 5.894, 7.511], [6.132, 8.187, 5.602], [6.408, 2.928, 7.614]], "Zn": [[3.028, 8.789, 5.465], [6.299, 5.082, 3.48], [3.109, 1.416, 7.201], [5.261, 10.552, 7.947], [10.486, 0.041, 9.853], [9.623, 8.343, 0.861], [9.04, 2.152, 4.518], [4.389, 5.041, 0.829], [3.938, 2.793, 2.903], [0.775, 0.244, 5.095], [1.714, 5.174, 2.684], [5.542, 10.068, 4.978], [1.791, 7.489, 0.514], [1.25, 2.913, 4.617], [10.5, 2.214, 1.97], [4.786, 7.999, 10.324], [5.246, 1.499, 10.385], [7.373, 9.432, 9.46], [1.315, 10.53, 2.017]]}}, "structure_relaxed_by_dft": {"cubic_cell_side_angstrom": 10.617, "positions_angstrom": {"Hf": [[7.81, 2.231, 8.926], [5.781, 2.496, 5.697], [7.346, 7.822, 4.078], [3.557, 4.88, 5.664], [2.352, 5.53, 8.682], [9.854, 7.228, 8.633]], "In": [[7.284, 6.632, 0.955], [9.441, 5.184, 3.279], [10.552, 8.423, 3.506], [8.442, 10.102, 6.571], [2.213, 9.175, 8.449], [8.339, 4.69, 6.356], [3.833, 7.672, 2.816], [0.862, 6.638, 5.837], [5.533, 4.521, 8.765], [0.101, 2.094, 7.568], [7.171, 2.973, 1.495], [7.976, 10.498, 2.02], [5.877, 7.196, 7.32], [2.384, 2.048, 10.119], [10.138, 4.402, 10.348], [4.755, 0.054, 2.325]], "O": [[7.814, 4.851, 2.035], [3.59, 1.61, 1.269], [6.449, 0.441, 6.322], [4.343, 8.977, 1.188], [1.415, 0.47, 8.594], [7.923, 5.94, 4.658], [1.167, 7.549, 7.69], [6.646, 9.66, 3.335], [6.691, 0.537, 9.178], [2.97, 6.144, 1.622], [3.955, 1.194, 8.969], [0.125, 8.724, 9.933], [1.536, 1.764, 6.118], [5.622, 6.151, 10.403], [9.227, 0.738, 8.491], [1.042, 1.272, 3.375], [7.519, 3.174, 5.042], [6.358, 0.995, 1.308], [4.964, 1.497, 4.054], [9.127, 3.407, 7.839], [8.656, 1.837, 2.618], [9.768, 6.145, 6.963], [0.516, 6.363, 3.815], [7.687, 8.787, 0.574], [8.897, 8.832, 4.897], [8.897, 7.303, 2.472], [1.09, 3.416, 9.124], [2.708, 4.007, 3.924], [0.797, 6.043, 9.886], [5.59, 8.69, 8.687], [3.936, 2.995, 6.472], [7.054, 5.628, 7.776], [2.971, 7.517, 9.546], [5.291, 3.917, 2.174], [8.893, 6.252, 10.161], [9.934, 9.865, 2.059], [3.93, 9.488, 3.917], [5.925, 6.916, 2.769], [3.158, 6.818, 4.904], [3.56, 4.287, 9.768], [1.817, 4.977, 6.814], [8.483, 8.594, 8.021], [6.317, 3.167, 10.169], [5.411, 4.544, 5.122], [0.776, 1.131, 0.561], [3.538, 9.908, 6.938], [10.134, 3.807, 4.735], [1.66, 8.574, 2.123], [8.866, 2.784, 0.0], [9.674, 0.922, 5.804], [1.079, 8.965, 5.198], [0.198, 4.198, 1.79], [4.198, 5.837, 7.527], [6.082, 8.184, 5.583], [6.421, 2.931, 7.596]], "Zn": [[3.008, 8.754, 5.449], [6.293, 5.054, 3.513], [3.093, 1.362, 7.164], [5.246, 10.516, 7.935], [10.475, 0.069, 9.817], [9.604, 8.305, 0.831], [9.016, 2.15, 4.497], [4.38, 4.991, 0.859], [3.91, 2.764, 2.909], [0.778, 0.25, 5.073], [1.706, 5.164, 2.668], [5.491, 10.069, 4.971], [1.775, 7.462, 0.512], [1.233, 2.908, 4.568], [10.467, 2.199, 1.933], [4.753, 7.944, 10.286], [5.255, 1.47, 10.355], [7.34, 9.37, 9.433], [1.344, 10.504, 1.976]]}}, "run_times": ["r²SCAN response to a field in our DFT code, 4 runs (96 to 99 atoms): 28 to 40 s each on one H100."]}